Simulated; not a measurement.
{"formula": "Rh2PdIn4", "space_group": "I4/mmm", "property": "orbital make-up of the electronic states", "method": {"name": "r²SCAN, with Löwdin's projections of the states", "program": "our DFT code", "known_error": "In our tests on 61 crystals, our DFT code and VASP agreed within 0.05 eV on a centre and 1 point on a share nine times in ten, but another choice of orbitals often changes a share by 10 to 60% of itself, and typically moves a centre by 0.1 eV, or by 0.3 for an early metal's d and 0.7 for a metal's p."}, "notes": ["Our DFT code projects the states on free atoms' orbitals, made orthogonal by Löwdin's method, and our own script averages over energy, so counts and shares are approximate.", "A shell's centre is the mean energy of the middle 80% of its filled states, over all its element's atoms, and its marks are the means around their 10% and 90% points. Its count includes its share of the bonds, so a formally empty shell has one too.", "Energies are from the Fermi level, and states are counted down to −12 eV, or −17 for In 5s and In 5p. A shell may have gaps between its marks, so its centre is a mean and needn't be a level. Weight in a distant band can pull a mark far out, and the centre too.", "Densities of states are of both spins, and are converged to about 5%, except beside narrow peaks and in dips. Those at the Fermi level are averaged over about 0.1 eV, so beside a steep edge they take in its tail.", "The rest of the states lies in shells that aren't named, such as most elements' outer s, or in no orbital, as between the atoms. Most metals' empty p shells aren't projected on, so their neighbours' counts and shares take in part of that weight.", "These states are calculated without spin–orbit coupling, which would split In 5p."], "structure": {"cell": {"a": 6.482, "c": 6.246}, "sites": [["Rh", "4c", 0, 0.5, 0], ["Pd", "2a", 0, 0, 0], ["In", "8f", 0.25, 0.25, 0.25]], "relaxed_in": "r²SCAN", "starting_structure": "a calculated one from the Alexandria database"}, "values": {"filled_shells": {"Rh 4d": {"electrons_per_atom": 8.5, "centre_eV": -2.52, "lower_mark_eV": -4.4, "upper_mark_eV": -1.1}, "Pd 4d": {"electrons_per_atom": 9.4, "centre_eV": -3.62, "lower_mark_eV": -5.1, "upper_mark_eV": -2.1}, "In 5s": {"electrons_per_atom": 1.0, "centre_eV": -6.66, "lower_mark_eV": -9.0, "upper_mark_eV": -3.4}, "In 5p": {"electrons_per_atom": 2.0, "centre_eV": -3.86, "lower_mark_eV": -7.6, "upper_mark_eV": -0.8}}, "states_at_the_fermi_level_per_eV_per_atom": 0.4, "mean_states_per_eV_per_atom_in_ranges_from_the_fermi_level": {"−1.5 to 0 eV": 0.42, "−0.3 to 0 eV": 0.54, "0 to 0.3 eV": 0.4, "0 to 1.5 eV": 0.38}, "shares_at_the_fermi_level_percent": {"In 5p": 42, "Rh 4d": 40, "Pd 4d": 7, "In 5s": 6, "the rest": 6}, "states_at_the_fermi_level_per_eV_per_atom_of_its_element": {"Rh 4d": 0.56, "Pd 4d": 0.19, "In 5s": 0.04, "In 5p": 0.29}}, "ground_state": {"method": "r²SCAN", "program": "our DFT code", "energy_above_hull_meV_per_atom": 48, "magnetic_order": "none"}, "notes_on_the_results": {"notes": ["Within 1.5 eV of the Fermi level the density of states, per eV and atom and averaged over about 0.1 eV, is highest (0.61) at −0.20 eV. It stays above half of that from −0.47 to +1.18 eV. Within 1.5 eV of the Fermi level it is lowest (0.23) at the upper end of that range."]}, "run_times": {"this_property": ["Our DFT code, r²SCAN single point with density of states (7 atoms, 8×8×8 k-mesh, 15×15×15 k-mesh for the density of states): 14 s on 16 vCPUs (AMD EPYC)."]}}